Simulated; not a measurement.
{"formula": "TlAlVF6", "space_group": "Imma", "property": "altermagnetism and spin splitting", "method": {"name": "r²SCAN+U (U = 1 eV on V)", "program": "dft", "known_error": "Its classing of a given order agreed with a second analysis for all 137 antiferromagnets in our tests, and r²SCAN overstated the largest splitting by 40% in the one metal that we set against photoemission (Yang et al., arXiv:2405.12575)."}, "notes": ["These values belong to the calculated collinear order, which may well not be the real one, and another order would have others.", "The remaining notes are on the crystal's structure and ground state.", "In our tests on five chlorides and bromides, the gap in r²SCAN with a U was up to 1.5 eV too narrow. We have tested no fluoride, whose gap may be several eV too narrow.", "With spin–orbit coupling a gap in r²SCAN+U is usually too narrow, so it needn't be nearer the real one than the gap without.", "r²SCAN+U can choose the wrong magnetic order, or give one to a crystal that really has none."], "caution": "Some of these results are doubtful; see the notes after them.", "structure": {"cell": {"a": 7.106, "b": 7.177, "c": 10.053}, "sites": [["Tl", "4e", 0, 0.25, 0.6315], ["Al", "4c", 0.25, 0.25, 0.25], ["V", "4a", 0, 0, 0], ["F", "4e", 0, 0.25, 0.2847], ["F", "4e", 0, 0.25, 0.8976], ["F", "16j", 0.2206, 0.0726, 0.1263]], "relaxed_in": "r²SCAN+U (U = 1 eV on V)", "starting_structure": "a calculated one from the Alexandria database"}, "values": {"is_altermagnet": true, "largest_spin_moment_within_a_sphere_μB": 2.26, "wave_type": "d", "mean_splitting_in_the_top_1_eV_of_filled_states_eV": 0.007, "mean_splitting_in_the_bottom_1_eV_of_empty_states_eV": 0.006, "largest_splitting_in_those_filled_states_eV": 0.042, "is_clearly_below_other_sorts_of_order": false, "best_other_order_less_best_altermagnet_meV_per_magnetic_atom": 0.0}, "ground_state": {"method": "r²SCAN+U", "program": "dft", "energy_above_hull_meV_per_atom": 0, "magnetic_order": "antiferromagnetic"}, "notes_on_the_results": {"notes": ["In the calculated order, spins are opposed in all of the V–V pairs at 3.59 Å. The real crystal's pattern can be another.", "It is an altermagnet, of d-wave type. No translation or inversion takes one spin's atoms to the other's, but a twofold rotation does. So the two spins' bands are split, with a sign that changes across two surfaces through Γ. Of the orders that were searched, the best that isn't an altermagnet lies within 0.5 meV per V of it, which is too close to rank. That compares the best order of each sort on the structure and k-points of the search's rougher runs, and so leaves out what each gains by relaxing. An order that alternates from cell to cell is no altermagnet. For each of the 4 distinct ways to double the cell, the one that is most like this order was also run, with no atom moved from this order's own relaxed structure. The lowest of those, which alternates across the (101) planes, lies within 0.5 meV per V of it, which is too close to rank. The energy that is given for the best other order counts the lowest of the doubled cells too.", "The splittings leave out spin–orbit coupling, and are between each band and the same band of the other spin at its k-point. A mean splitting is over a mesh of 251 k-points that is skewed to keep off the planes where symmetry allows no splitting. The largest splitting found in the top 1 eV of the filled states is 0.042 eV, between −0.21 and −0.17 eV from the valence top, at the zone-boundary point k = (0, 0.5, 0.5). Bands are paired in order of energy, which understates a splitting where they cross. Here k is in the reciprocal axes of the conventional cell."]}, "run_times": {"this_property": ["r²SCAN+U single point with band energies (18 atoms, 144 k-points, bands at 125 k-points, spin-polarised): 26 s on 16 vCPUs (Intel Xeon).", "r²SCAN+U single point, 5 runs (spin-polarised): from 13 s (18 atoms, 4×4×4 k-mesh) to 24 s (36 atoms, 32 k-points) on 16 vCPUs (Intel Xeon), summing to 94 s.", "Together these used 32 vCPU-minutes."]}}